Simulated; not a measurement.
{"material": "amorphous Hf₂Sc₂O₇ on GaN", "family": "amorphous insulators on GaN and silicon carbide", "design": {"channel": "GaN", "host": "Hf", "guest": "Sc", "share": 0.5, "nitrogen": 0}, "what": "one periodic stack of amorphous Hf₂Sc₂O₇ and GaN(0001), with two interfaces", "formula": "Ga120Hf20Sc20H18N120O79", "method": "Quenched from the melt with the learned potential PET-MAD, and partly relaxed in r²SCAN with the channel's inner planes held. The barriers use this stack's line-up, HSE06 edges for the channel, and dielectric-dependent PBE0 edges for the vibrating glass. The channel is two mirrored halves, whose backs are capped with hydrogen and face each other across a gap.", "check_against_measurements": {"summary": "Barriers for holes were compared with 18 photoemission values from three groups, mostly of simple oxides on GaN. A change of insulator within one group's values was 0.63 eV off, against 1.03 eV for predicting no change, but among the metal oxides alone it was hardly better than predicting no change. Barriers for electrons failed the same check (1.6 eV off, no better than no change), and oxynitrides, the interface's own dipole and the other properties are unchecked.", "properties": {"barrier for holes": {"bar": "missed, with an error in a change of 0.63 eV, where 0.5 was allowed and predicting no change gives 1.03", "least_change_taken_as_resolved": "0.65 eV"}}, "failed": {"barrier for electrons": "an error in a change of 1.63 eV, against a bar of 0.50 and 1.60 for predicting no change"}}, "known_limit": "Against 12 measured cases on GaN and SiC, ten of this method's conduction edges were within about 0.8 eV, as often high as low. MgO's was about 3 eV too low, and that of an oxide of Al and Ti 1.5 eV too high. So a change in the barrier for electrons between insulators was no better than predicting none.", "caveats": ["By our own rule, a cell is partly crystallised if its cations' strongest Bragg peak is over half a perfect crystal's. Glassy ones have 0.15 to 0.4 of it, and some lie between.", "The hybrid's gaps of these glasses can miss those of real films by about 2 eV either way. Silica's is 9.9 eV against a measured 8.9 (Afanas'ev and Stesmans, 2000), and MgO's barriers on GaN are 2.3 eV for holes and 0.1 for electrons, against a measured 1.2 and 2.8 (Supardan and colleagues, 2019)."], "against_photoemission": "This very pair wasn't compared. In the check's HfO₂ on GaN, the barrier for holes is 0.31 eV above the median of 2 series of measurements (whose values span 1.3 eV). This design may miss by another amount.", "quench_ps": 13.8, "partly_crystallised": false, "strongest_bragg_peak_of_the_cations": 0.22, "barriers_ev": {"electrons": 2.014, "holes": 0.91}, "r2scan_gap_at_one_k_point_ev": 2.413, "largest_force_left_ev_angstrom": 0.05, "structure_from_learned_potential": {"lattice_angstrom": [[9.567, 5.524, 0.0], [-9.567, 5.524, 0.0], [0.0, 0.0, 44.627]], "sites_fractional": [["Ga", 0.9958, 0.5001, 0.6246], ["Ga", 0.1615, 0.8387, 0.6296], ["Ga", 0.9964, 0.0016, 0.6301], ["Ga", 0.1657, 0.338, 0.6282], ["Ga", 0.329, 0.6701, 0.6274], ["Ga", 0.33, 0.17, 0.6316], ["Ga", 0.4962, 0.5012, 0.6303], ["Ga", 0.6624, 0.8309, 0.6286], ["Ga", 0.4946, 0.9991, 0.6283], ["Ga", 0.6603, 0.3331, 0.6254], ["Ga", 0.8265, 0.6666, 0.6268], ["Ga", 0.8253, 0.1622, 0.6285], ["N", 0.1624, 0.672, 0.6137], ["N", 0.3294, 0.0041, 0.6149], ["N", 0.1645, 0.1692, 0.6154], ["N", 0.3316, 0.5036, 0.6146], ["N", 0.4974, 0.834, 0.6142], ["N", 0.4925, 0.3344, 0.6145], ["N", 0.6595, 0.6643, 0.6137], ["N", 0.8296, 0.9968, 0.6142], ["N", 0.6613, 0.1653, 0.6138], ["N", 0.8289, 0.5007, 0.6128], ["N", 0.9947, 0.8347, 0.6149], ["N", 0.9952, 0.3306, 0.6139], ["Ga", 0.1667, 0.6684, 0.5701], ["Ga", 0.3329, 0.0011, 0.5711], ["Ga", 0.1668, 0.1667, 0.5713], ["Ga", 0.3337, 0.5005, 0.5707], ["Ga", 0.5002, 0.8336, 0.5704], ["Ga", 0.4977, 0.3332, 0.5707], ["Ga", 0.665, 0.6661, 0.5703], ["Ga", 0.8333, 0.9992, 0.5707], ["Ga", 0.6662, 0.1659, 0.5702], ["Ga", 0.8327, 0.5003, 0.5695], ["Ga", 0.9999, 0.8341, 0.5708], ["Ga", 0.9995, 0.332, 0.5702], ["N", 0.0, 0.5, 0.5562], ["N", 0.1667, 0.8333, 0.5562], ["N", 0.0, 0.0, 0.5562], ["N", 0.1667, 0.3333, 0.5562], ["N", 0.3333, 0.6667, 0.5562], ["N", 0.3333, 0.1667, 0.5562], ["N", 0.5, 0.5, 0.5562], ["N", 0.6667, 0.8333, 0.5562], ["N", 0.5, 0.0, 0.5562], ["N", 0.6667, 0.3333, 0.5562], ["N", 0.8333, 0.6667, 0.5562], ["N", 0.8333, 0.1667, 0.5562], ["Ga", 0.0, 0.5, 0.5123], ["Ga", 0.1667, 0.8333, 0.5123], ["Ga", 0.0, 0.0, 0.5123], ["Ga", 0.1667, 0.3333, 0.5123], ["Ga", 0.3333, 0.6667, 0.5123], ["Ga", 0.3333, 0.1667, 0.5123], ["Ga", 0.5, 0.5, 0.5123], ["Ga", 0.6667, 0.8333, 0.5123], ["Ga", 0.5, 0.0, 0.5123], ["Ga", 0.6667, 0.3333, 0.5123], ["Ga", 0.8333, 0.6667, 0.5123], ["Ga", 0.8333, 0.1667, 0.5123], ["N", 0.1667, 0.6667, 0.498], ["N", 0.3333, 1.0, 0.498], ["N", 0.1667, 0.1667, 0.498], ["N", 0.3333, 0.5, 0.498], ["N", 0.5, 0.8333, 0.498], ["N", 0.5, 0.3333, 0.498], ["N", 0.6667, 0.6667, 0.498], ["N", 0.8333, 1.0, 0.498], ["N", 0.6667, 0.1667, 0.498], ["N", 0.8333, 0.5, 0.498], ["N", 0.0, 0.8333, 0.498], ["N", 1.0, 0.3333, 0.498], ["Ga", 0.1667, 0.6667, 0.4541], ["Ga", 0.3333, 1.0, 0.4541], ["Ga", 0.1667, 0.1667, 0.4541], ["Ga", 0.3333, 0.5, 0.4541], ["Ga", 0.5, 0.8333, 0.4541], ["Ga", 0.5, 0.3333, 0.4541], ["Ga", 0.6667, 0.6667, 0.4541], ["Ga", 0.8333, 1.0, 0.4541], ["Ga", 0.6667, 0.1667, 0.4541], ["Ga", 0.8333, 0.5, 0.4541], ["Ga", 0.0, 0.8333, 0.4541], ["Ga", 1.0, 0.3333, 0.4541], ["N", 0.0, 0.5, 0.4398], ["N", 0.1667, 0.8333, 0.4398], ["N", 0.0, 0.0, 0.4398], ["N", 0.1667, 0.3333, 0.4398], ["N", 0.3333, 0.6667, 0.4398], ["N", 0.3333, 0.1667, 0.4398], ["N", 0.5, 0.5, 0.4398], ["N", 0.6667, 0.8333, 0.4398], ["N", 0.5, 0.0, 0.4398], ["N", 0.6667, 0.3333, 0.4398], ["N", 0.8333, 0.6667, 0.4398], ["N", 0.8333, 0.1667, 0.4398], ["Ga", 0.0, 0.5, 0.3959], ["Ga", 0.1667, 0.8333, 0.3959], ["Ga", 0.0, 0.0, 0.3959], ["Ga", 0.1667, 0.3333, 0.3959], ["Ga", 0.3333, 0.6667, 0.3959], ["Ga", 0.3333, 0.1667, 0.3959], ["Ga", 0.5, 0.5, 0.3959], ["Ga", 0.6667, 0.8333, 0.3959], ["Ga", 0.5, 0.0, 0.3959], ["Ga", 0.6667, 0.3333, 0.3959], ["Ga", 0.8333, 0.6667, 0.3959], ["Ga", 0.8333, 0.1667, 0.3959], ["N", 0.1667, 0.6667, 0.3816], ["N", 0.3333, 1.0, 0.3816], ["N", 0.1667, 0.1667, 0.3816], ["N", 0.3333, 0.5, 0.3816], ["N", 0.5, 0.8333, 0.3816], ["N", 0.5, 0.3333, 0.3816], ["N", 0.6667, 0.6667, 0.3816], ["N", 0.8333, 1.0, 0.3816], ["N", 0.6667, 0.1667, 0.3816], ["N", 0.8333, 0.5, 0.3816], ["N", 0.0, 0.8333, 0.3816], ["N", 1.0, 0.3333, 0.3816], ["H", 0.3333, 1.0, 0.3587], ["H", 0.1667, 0.1667, 0.3587], ["H", 0.3333, 0.5, 0.3587], ["H", 0.5, 0.8333, 0.3587], ["H", 0.6667, 0.6667, 0.3587], ["H", 0.6667, 0.1667, 0.3587], ["H", 0.8333, 0.5, 0.3587], ["H", 0.0, 0.8333, 0.3587], ["H", 1.0, 0.3333, 0.3587], ["Ga", 0.9984, 0.4965, 0.0021], ["Ga", 0.1603, 0.8263, 0.0017], ["Ga", 0.0071, 0.0047, 0.0009], ["Ga", 0.1666, 0.3358, 0.0001], ["Ga", 0.3367, 0.6694, 0.9992], ["Ga", 0.3352, 0.1692, 0.0011], ["Ga", 0.4979, 0.5015, 0.0015], ["Ga", 0.6741, 0.8356, 0.0009], ["Ga", 0.4995, 0.9987, 0.9998], ["Ga", 0.6683, 0.3418, 0.9979], ["Ga", 0.8304, 0.6655, 0.0007], ["Ga", 0.8363, 0.1668, 0.9986], ["N", 0.1685, 0.6634, 0.015], ["N", 0.3313, 0.9971, 0.0138], ["N", 0.171, 0.1715, 0.015], ["N", 0.3324, 0.5029, 0.0147], ["N", 0.5048, 0.8362, 0.0138], ["N", 0.5016, 0.3355, 0.0147], ["N", 0.6664, 0.6674, 0.0152], ["N", 0.8382, 0.003, 0.0146], ["N", 0.6673, 0.1701, 0.0115], ["N", 0.8318, 0.5004, 0.0152], ["N", 0.9973, 0.8333, 0.0146], ["N", 0.9986, 0.33, 0.0152], ["Ga", 0.1673, 0.6658, 0.0585], ["Ga", 0.3332, 0.9996, 0.0581], ["Ga", 0.1673, 0.1676, 0.0585], ["Ga", 0.3329, 0.5004, 0.0582], ["Ga", 0.5005, 0.8335, 0.058], ["Ga", 0.5009, 0.3339, 0.0582], ["Ga", 0.6668, 0.6668, 0.0586], ["Ga", 0.8342, 0.0009, 0.0582], ["Ga", 0.6674, 0.1678, 0.057], ["Ga", 0.8326, 0.4997, 0.0584], ["Ga", 0.9993, 0.8332, 0.0584], ["Ga", 0.9999, 0.3324, 0.0584], ["N", 0.0, 0.5, 0.0725], ["N", 0.1667, 0.8333, 0.0725], ["N", 0.0, 0.0, 0.0725], ["N", 0.1667, 0.3333, 0.0725], ["N", 0.3333, 0.6667, 0.0725], ["N", 0.3333, 0.1667, 0.0725], ["N", 0.5, 0.5, 0.0725], ["N", 0.6667, 0.8333, 0.0725], ["N", 0.5, 0.0, 0.0725], ["N", 0.6667, 0.3333, 0.0725], ["N", 0.8333, 0.6667, 0.0725], ["N", 0.8333, 0.1667, 0.0725], ["Ga", 0.0, 0.5, 0.1164], ["Ga", 0.1667, 0.8333, 0.1164], ["Ga", 0.0, 0.0, 0.1164], ["Ga", 0.1667, 0.3333, 0.1164], ["Ga", 0.3333, 0.6667, 0.1164], ["Ga", 0.3333, 0.1667, 0.1164], ["Ga", 0.5, 0.5, 0.1164], ["Ga", 0.6667, 0.8333, 0.1164], ["Ga", 0.5, 0.0, 0.1164], ["Ga", 0.6667, 0.3333, 0.1164], ["Ga", 0.8333, 0.6667, 0.1164], ["Ga", 0.8333, 0.1667, 0.1164], ["N", 0.1667, 0.6667, 0.1307], ["N", 0.3333, 1.0, 0.1307], ["N", 0.1667, 0.1667, 0.1307], ["N", 0.3333, 0.5, 0.1307], ["N", 0.5, 0.8333, 0.1307], ["N", 0.5, 0.3333, 0.1307], ["N", 0.6667, 0.6667, 0.1307], ["N", 0.8333, 1.0, 0.1307], ["N", 0.6667, 0.1667, 0.1307], ["N", 0.8333, 0.5, 0.1307], ["N", 0.0, 0.8333, 0.1307], ["N", 1.0, 0.3333, 0.1307], ["Ga", 0.1667, 0.6667, 0.1746], ["Ga", 0.3333, 1.0, 0.1746], ["Ga", 0.1667, 0.1667, 0.1746], ["Ga", 0.3333, 0.5, 0.1746], ["Ga", 0.5, 0.8333, 0.1746], ["Ga", 0.5, 0.3333, 0.1746], ["Ga", 0.6667, 0.6667, 0.1746], ["Ga", 0.8333, 1.0, 0.1746], ["Ga", 0.6667, 0.1667, 0.1746], ["Ga", 0.8333, 0.5, 0.1746], ["Ga", 0.0, 0.8333, 0.1746], ["Ga", 1.0, 0.3333, 0.1746], ["N", 0.0, 0.5, 0.1889], ["N", 0.1667, 0.8333, 0.1889], ["N", 0.0, 0.0, 0.1889], ["N", 0.1667, 0.3333, 0.1889], ["N", 0.3333, 0.6667, 0.1889], ["N", 0.3333, 0.1667, 0.1889], ["N", 0.5, 0.5, 0.1889], ["N", 0.6667, 0.8333, 0.1889], ["N", 0.5, 0.0, 0.1889], ["N", 0.6667, 0.3333, 0.1889], ["N", 0.8333, 0.6667, 0.1889], ["N", 0.8333, 0.1667, 0.1889], ["Ga", 0.0, 0.5, 0.2328], ["Ga", 0.1667, 0.8333, 0.2328], ["Ga", 0.0, 0.0, 0.2328], ["Ga", 0.1667, 0.3333, 0.2328], ["Ga", 0.3333, 0.6667, 0.2328], ["Ga", 0.3333, 0.1667, 0.2328], ["Ga", 0.5, 0.5, 0.2328], ["Ga", 0.6667, 0.8333, 0.2328], ["Ga", 0.5, 0.0, 0.2328], ["Ga", 0.6667, 0.3333, 0.2328], ["Ga", 0.8333, 0.6667, 0.2328], ["Ga", 0.8333, 0.1667, 0.2328], ["N", 0.1667, 0.6667, 0.2471], ["N", 0.3333, 1.0, 0.2471], ["N", 0.1667, 0.1667, 0.2471], ["N", 0.3333, 0.5, 0.2471], ["N", 0.5, 0.8333, 0.2471], ["N", 0.5, 0.3333, 0.2471], ["N", 0.6667, 0.6667, 0.2471], ["N", 0.8333, 1.0, 0.2471], ["N", 0.6667, 0.1667, 0.2471], ["N", 0.8333, 0.5, 0.2471], ["N", 0.0, 0.8333, 0.2471], ["N", 1.0, 0.3333, 0.2471], ["H", 0.3333, 1.0, 0.27], ["H", 0.1667, 0.1667, 0.27], ["H", 0.3333, 0.5, 0.27], ["H", 0.5, 0.8333, 0.27], ["H", 0.6667, 0.6667, 0.27], ["H", 0.6667, 0.1667, 0.27], ["H", 0.8333, 0.5, 0.27], ["H", 0.0, 0.8333, 0.27], ["H", 1.0, 0.3333, 0.27], ["O", 0.9952, 0.3553, 0.7182], ["Hf", 0.6532, 0.578, 0.8124], ["Sc", 0.6601, 0.0377, 0.8666], ["O", 0.4386, 0.8087, 0.7255], ["O", 0.108, 0.7408, 0.7931], ["O", 0.1972, 0.8751, 0.8532], ["O", 0.4664, 0.9986, 0.8426], ["O", 0.8142, 0.6016, 0.7834], ["O", 0.0306, 0.1834, 0.9113], ["O", 0.1719, 0.1952, 0.717], ["O", 0.171, 0.8717, 0.6711], ["Sc", 0.7895, 0.213, 0.7428], ["O", 0.4326, 0.8171, 0.7862], ["Sc", 0.9864, 0.698, 0.7529], ["O", 0.396, 0.0344, 0.7903], ["O", 0.6119, 0.8513, 0.8476], ["O", 0.4514, 0.2333, 0.8468], ["O", 0.0409, 0.4205, 0.8123], ["O", 0.1272, 0.7783, 0.9617], ["Sc", 0.3116, 0.4962, 0.9324], ["Hf", 0.1562, 0.0136, 0.7024], ["O", 0.6995, 0.1095, 0.8192], ["O", 0.3621, 0.697, 0.9572], ["O", 0.9859, 0.4936, 0.6663], ["Hf", 0.9804, 0.783, 0.8709], ["Sc", 0.9204, 0.1963, 0.8153], ["O", 0.1309, 0.6717, 0.7164], ["Sc", 0.9635, 0.6171, 0.9365], ["O", 0.9572, 0.4649, 0.9623], ["Sc", 0.9403, 0.5391, 0.8101], ["O", 0.2935, 0.6791, 0.8388], ["O", 0.5878, 0.4022, 0.8956], ["O", 0.3372, 0.3391, 0.9163], ["Sc", 0.4413, 0.6545, 0.7556], ["O", 0.2316, 0.1466, 0.8794], ["O", 0.8018, 0.6424, 0.668], ["Hf", 0.3605, 0.3732, 0.7058], ["Sc", 0.5464, 0.8102, 0.9313], ["O", 0.8527, 0.1564, 0.9569], ["O", 0.6028, 0.7035, 0.7893], ["O", 0.8178, 0.1316, 0.6687], ["O", 0.8679, 0.1273, 0.8597], ["O", 0.5565, 0.1279, 0.8945], ["O", 0.6734, 0.0044, 0.7634], ["Hf", 0.6686, 0.6667, 0.699], ["O", 0.165, 0.3526, 0.9591], ["O", 0.5567, 0.3882, 0.7948], ["O", 0.8568, 0.0797, 0.7214], ["O", 0.9831, 0.9377, 0.9029], ["Sc", 0.6517, 0.4169, 0.7529], ["O", 0.0344, 0.0277, 0.9597], ["Hf", 0.317, 0.8388, 0.6955], ["O", 0.9619, 0.2274, 0.7702], ["Sc", 0.9826, 0.3401, 0.9322], ["Sc", 0.2819, 0.8293, 0.934], ["O", 0.6546, 0.8085, 0.6699], ["O", 0.6993, 0.961, 0.9069], ["O", 0.7094, 0.8199, 0.7272], ["Sc", 0.4713, 0.6769, 0.8671], ["O", 0.1232, 0.2474, 0.8338], ["O", 0.9982, 0.5938, 0.8569], ["Hf", 0.5692, 0.204, 0.8123], ["Sc", 0.5233, 0.1876, 0.6969], ["Sc", 0.4835, 0.9838, 0.7548], ["O", 0.276, 0.494, 0.8739], ["O", 0.6577, 0.2445, 0.7712], ["O", 0.3054, 0.0222, 0.9164], ["O", 0.1474, 0.524, 0.9178], ["O", 0.8677, 0.3962, 0.9046], ["O", 0.4767, 0.302, 0.725], ["O", 0.8086, 0.6374, 0.9595], ["O", 0.0176, 0.8969, 0.7359], ["O", 0.4826, 0.9844, 0.6696], ["O", 0.3275, 0.9986, 0.7203], ["O", 0.2653, 0.4917, 0.7265], ["Hf", 0.1947, 0.1391, 0.9271], ["O", 0.9768, 0.9223, 0.845], ["Hf", 0.6465, 0.9037, 0.803], ["O", 0.4939, 0.5048, 0.6725], ["O", 0.8514, 0.9808, 0.7976], ["Hf", 0.3614, 0.0544, 0.8706], ["Hf", 0.0283, 0.0952, 0.8661], ["O", 0.6356, 0.3485, 0.9555], ["Sc", 0.3985, 0.3583, 0.8724], ["O", 0.6087, 0.0892, 0.7183], ["Hf", 0.0946, 0.4243, 0.7622], ["Hf", 0.2948, 0.8457, 0.8138], ["Sc", 0.6707, 0.9615, 0.6991], ["Hf", 0.6386, 0.5368, 0.9315], ["O", 0.2991, 0.675, 0.6684], ["O", 0.1726, 0.3628, 0.6703], ["O", 0.5405, 0.642, 0.9091], ["Sc", 0.8708, 0.963, 0.7529], ["O", 0.3439, 0.1703, 0.9597], ["O", 0.6607, 0.3397, 0.6666], ["O", 0.1132, 0.7432, 0.9047], ["O", 0.4858, 0.9923, 0.9563], ["O", 0.3405, 0.1853, 0.6739], ["Sc", 0.9995, 0.1876, 0.6914], ["Hf", 0.7789, 0.4558, 0.8744], ["Hf", 0.1807, 0.6303, 0.8791], ["O", 0.9688, 0.5032, 0.7642], ["O", 0.4823, 0.525, 0.842], ["Hf", 0.1477, 0.5172, 0.6942], ["O", 0.7536, 0.3717, 0.8331], ["O", 0.5178, 0.5479, 0.7301], ["Sc", 0.2343, 0.4591, 0.8269], ["O", 0.2859, 0.512, 0.7834], ["O", 0.0204, 0.0244, 0.6715], ["O", 0.8325, 0.6296, 0.9034], ["O", 0.7063, 0.8512, 0.9594], ["O", 0.7968, 0.6009, 0.723], ["Hf", 0.8686, 0.0044, 0.9327], ["O", 0.3815, 0.7773, 0.8984], ["Hf", 0.8258, 0.4885, 0.6889], ["O", 0.4937, 0.52, 0.9607], ["O", 0.793, 0.632, 0.8468], ["O", 0.7378, 0.3471, 0.7202], ["Hf", 0.5069, 0.1629, 0.9354]]}, "structure_after_r2scan": {"lattice_angstrom": [[9.567, 5.524, 0.0], [-9.567, 5.524, 0.0], [0.0, 0.0, 44.627]], "sites_fractional": [["Ga", 0.9993, 0.499, 0.6251], ["Ga", 0.1649, 0.8373, 0.6301], ["Ga", 0.9998, 0.0, 0.6304], ["Ga", 0.1686, 0.3367, 0.6283], ["Ga", 0.3321, 0.6686, 0.6277], ["Ga", 0.3335, 0.1687, 0.6317], ["Ga", 0.4993, 0.4997, 0.6304], ["Ga", 0.6655, 0.8291, 0.629], ["Ga", 0.4972, 0.9978, 0.6283], ["Ga", 0.6634, 0.3313, 0.6255], ["Ga", 0.8291, 0.6645, 0.6272], ["Ga", 0.8287, 0.1601, 0.6288], ["N", 0.1653, 0.6706, 0.614], ["N", 0.3318, 0.0027, 0.6149], ["N", 0.1674, 0.1681, 0.6155], ["N", 0.3347, 0.5026, 0.6147], ["N", 0.5003, 0.8327, 0.6144], ["N", 0.496, 0.3334, 0.6145], ["N", 0.6625, 0.6629, 0.6139], ["N", 0.8327, 0.9948, 0.6143], ["N", 0.6646, 0.1635, 0.6139], ["N", 0.8321, 0.4992, 0.613], ["N", 0.9976, 0.833, 0.6152], ["N", 0.998, 0.3296, 0.6141], ["Ga", 0.1671, 0.6684, 0.5704], ["Ga", 0.3331, 0.001, 0.5712], ["Ga", 0.1672, 0.1666, 0.5714], ["Ga", 0.3341, 0.5004, 0.5708], ["Ga", 0.5006, 0.8335, 0.5707], ["Ga", 0.4981, 0.3332, 0.5708], ["Ga", 0.6655, 0.666, 0.5705], ["Ga", 0.8336, 0.9989, 0.5709], ["Ga", 0.6665, 0.1656, 0.5703], ["Ga", 0.8331, 0.5003, 0.5697], ["Ga", 0.0001, 0.8339, 0.5711], ["Ga", 0.9997, 0.3319, 0.5704], ["N", 0.0, 0.5, 0.5562], ["N", 0.1667, 0.8333, 0.5562], ["N", 0.0, 0.0, 0.5562], ["N", 0.1667, 0.3333, 0.5562], ["N", 0.3333, 0.6667, 0.5562], ["N", 0.3333, 0.1667, 0.5562], ["N", 0.5, 0.5, 0.5562], ["N", 0.6667, 0.8333, 0.5562], ["N", 0.5, 0.0, 0.5562], ["N", 0.6667, 0.3333, 0.5562], ["N", 0.8333, 0.6667, 0.5562], ["N", 0.8333, 0.1667, 0.5562], ["Ga", 0.0, 0.5, 0.5123], ["Ga", 0.1667, 0.8333, 0.5123], ["Ga", 0.0, 0.0, 0.5123], ["Ga", 0.1667, 0.3333, 0.5123], ["Ga", 0.3333, 0.6667, 0.5123], ["Ga", 0.3333, 0.1667, 0.5123], ["Ga", 0.5, 0.5, 0.5123], ["Ga", 0.6667, 0.8333, 0.5123], ["Ga", 0.5, 0.0, 0.5123], ["Ga", 0.6667, 0.3333, 0.5123], ["Ga", 0.8333, 0.6667, 0.5123], ["Ga", 0.8333, 0.1667, 0.5123], ["N", 0.1667, 0.6667, 0.498], ["N", 0.3333, 1.0, 0.498], ["N", 0.1667, 0.1667, 0.498], ["N", 0.3333, 0.5, 0.498], ["N", 0.5, 0.8333, 0.498], ["N", 0.5, 0.3333, 0.498], ["N", 0.6667, 0.6667, 0.498], ["N", 0.8333, 1.0, 0.498], ["N", 0.6667, 0.1667, 0.498], ["N", 0.8333, 0.5, 0.498], ["N", 0.0, 0.8333, 0.498], ["N", 1.0, 0.3333, 0.498], ["Ga", 0.1667, 0.6667, 0.4541], ["Ga", 0.3333, 1.0, 0.4541], ["Ga", 0.1667, 0.1667, 0.4541], ["Ga", 0.3333, 0.5, 0.4541], ["Ga", 0.5, 0.8333, 0.4541], ["Ga", 0.5, 0.3333, 0.4541], ["Ga", 0.6667, 0.6667, 0.4541], ["Ga", 0.8333, 1.0, 0.4541], ["Ga", 0.6667, 0.1667, 0.4541], ["Ga", 0.8333, 0.5, 0.4541], ["Ga", 0.0, 0.8333, 0.4541], ["Ga", 1.0, 0.3333, 0.4541], ["N", 0.0, 0.5, 0.4398], ["N", 0.1667, 0.8333, 0.4398], ["N", 0.0, 0.0, 0.4398], ["N", 0.1667, 0.3333, 0.4398], ["N", 0.3333, 0.6667, 0.4398], ["N", 0.3333, 0.1667, 0.4398], ["N", 0.5, 0.5, 0.4398], ["N", 0.6667, 0.8333, 0.4398], ["N", 0.5, 0.0, 0.4398], ["N", 0.6667, 0.3333, 0.4398], ["N", 0.8333, 0.6667, 0.4398], ["N", 0.8333, 0.1667, 0.4398], ["Ga", 0.0, 0.5, 0.3959], ["Ga", 0.1667, 0.8333, 0.3959], ["Ga", 0.0, 0.0, 0.3959], ["Ga", 0.1667, 0.3333, 0.3959], ["Ga", 0.3333, 0.6667, 0.3959], ["Ga", 0.3333, 0.1667, 0.3959], ["Ga", 0.5, 0.5, 0.3959], ["Ga", 0.6667, 0.8333, 0.3959], ["Ga", 0.5, 0.0, 0.3959], ["Ga", 0.6667, 0.3333, 0.3959], ["Ga", 0.8333, 0.6667, 0.3959], ["Ga", 0.8333, 0.1667, 0.3959], ["N", 0.1667, 0.6667, 0.3816], ["N", 0.3333, 1.0, 0.3816], ["N", 0.1667, 0.1667, 0.3816], ["N", 0.3333, 0.5, 0.3816], ["N", 0.5, 0.8333, 0.3816], ["N", 0.5, 0.3333, 0.3816], ["N", 0.6667, 0.6667, 0.3816], ["N", 0.8333, 1.0, 0.3816], ["N", 0.6667, 0.1667, 0.3816], ["N", 0.8333, 0.5, 0.3816], ["N", 0.0, 0.8333, 0.3816], ["N", 1.0, 0.3333, 0.3816], ["H", 0.3333, 1.0, 0.3587], ["H", 0.1667, 0.1667, 0.3587], ["H", 0.3333, 0.5, 0.3587], ["H", 0.5, 0.8333, 0.3587], ["H", 0.6667, 0.6667, 0.3587], ["H", 0.6667, 0.1667, 0.3587], ["H", 0.8333, 0.5, 0.3587], ["H", 0.0, 0.8333, 0.3587], ["H", 1.0, 0.3333, 0.3587], ["Ga", 0.9978, 0.4958, 0.0012], ["Ga", 0.1605, 0.8268, 0.0023], ["Ga", 0.0069, 0.0039, 0.0002], ["Ga", 0.1694, 0.3347, 0.9993], ["Ga", 0.3368, 0.6691, 0.9994], ["Ga", 0.338, 0.1686, 0.0012], ["Ga", 0.499, 0.503, 0.0014], ["Ga", 0.675, 0.8357, 0.0008], ["Ga", 0.5019, 0.9983, 1.0], ["Ga", 0.668, 0.3414, 0.9974], ["Ga", 0.8283, 0.6655, 0.0007], ["Ga", 0.8377, 0.1663, 0.9978], ["N", 0.168, 0.6625, 0.015], ["N", 0.3333, 0.9967, 0.0139], ["N", 0.1723, 0.1702, 0.0146], ["N", 0.3316, 0.5019, 0.0146], ["N", 0.5054, 0.8353, 0.014], ["N", 0.5029, 0.3365, 0.0147], ["N", 0.6663, 0.6682, 0.0157], ["N", 0.8393, 0.0034, 0.0146], ["N", 0.669, 0.1707, 0.0115], ["N", 0.8321, 0.5003, 0.0148], ["N", 0.9966, 0.833, 0.0147], ["N", 0.0016, 0.3305, 0.0142], ["Ga", 0.167, 0.6653, 0.0583], ["Ga", 0.3336, 0.9997, 0.0581], ["Ga", 0.1673, 0.1676, 0.0581], ["Ga", 0.3325, 0.5002, 0.0581], ["Ga", 0.5007, 0.8333, 0.058], ["Ga", 0.5011, 0.3342, 0.0581], ["Ga", 0.6668, 0.667, 0.0587], ["Ga", 0.8344, 0.001, 0.058], ["Ga", 0.6678, 0.1682, 0.0569], ["Ga", 0.8325, 0.4997, 0.0581], ["Ga", 0.9988, 0.8333, 0.0583], ["Ga", 0.0003, 0.3325, 0.0578], ["N", 0.0, 0.5, 0.0725], ["N", 0.1667, 0.8333, 0.0725], ["N", 0.0, 0.0, 0.0725], ["N", 0.1667, 0.3333, 0.0725], ["N", 0.3333, 0.6667, 0.0725], ["N", 0.3333, 0.1667, 0.0725], ["N", 0.5, 0.5, 0.0725], ["N", 0.6667, 0.8333, 0.0725], ["N", 0.5, 0.0, 0.0725], ["N", 0.6667, 0.3333, 0.0725], ["N", 0.8333, 0.6667, 0.0725], ["N", 0.8333, 0.1667, 0.0725], ["Ga", 0.0, 0.5, 0.1164], ["Ga", 0.1667, 0.8333, 0.1164], ["Ga", 0.0, 0.0, 0.1164], ["Ga", 0.1667, 0.3333, 0.1164], ["Ga", 0.3333, 0.6667, 0.1164], ["Ga", 0.3333, 0.1667, 0.1164], ["Ga", 0.5, 0.5, 0.1164], ["Ga", 0.6667, 0.8333, 0.1164], ["Ga", 0.5, 0.0, 0.1164], ["Ga", 0.6667, 0.3333, 0.1164], ["Ga", 0.8333, 0.6667, 0.1164], ["Ga", 0.8333, 0.1667, 0.1164], ["N", 0.1667, 0.6667, 0.1307], ["N", 0.3333, 1.0, 0.1307], ["N", 0.1667, 0.1667, 0.1307], ["N", 0.3333, 0.5, 0.1307], ["N", 0.5, 0.8333, 0.1307], ["N", 0.5, 0.3333, 0.1307], ["N", 0.6667, 0.6667, 0.1307], ["N", 0.8333, 1.0, 0.1307], ["N", 0.6667, 0.1667, 0.1307], ["N", 0.8333, 0.5, 0.1307], ["N", 0.0, 0.8333, 0.1307], ["N", 1.0, 0.3333, 0.1307], ["Ga", 0.1667, 0.6667, 0.1746], ["Ga", 0.3333, 1.0, 0.1746], ["Ga", 0.1667, 0.1667, 0.1746], ["Ga", 0.3333, 0.5, 0.1746], ["Ga", 0.5, 0.8333, 0.1746], ["Ga", 0.5, 0.3333, 0.1746], ["Ga", 0.6667, 0.6667, 0.1746], ["Ga", 0.8333, 1.0, 0.1746], ["Ga", 0.6667, 0.1667, 0.1746], ["Ga", 0.8333, 0.5, 0.1746], ["Ga", 0.0, 0.8333, 0.1746], ["Ga", 1.0, 0.3333, 0.1746], ["N", 0.0, 0.5, 0.1889], ["N", 0.1667, 0.8333, 0.1889], ["N", 0.0, 0.0, 0.1889], ["N", 0.1667, 0.3333, 0.1889], ["N", 0.3333, 0.6667, 0.1889], ["N", 0.3333, 0.1667, 0.1889], ["N", 0.5, 0.5, 0.1889], ["N", 0.6667, 0.8333, 0.1889], ["N", 0.5, 0.0, 0.1889], ["N", 0.6667, 0.3333, 0.1889], ["N", 0.8333, 0.6667, 0.1889], ["N", 0.8333, 0.1667, 0.1889], ["Ga", 0.0, 0.5, 0.2328], ["Ga", 0.1667, 0.8333, 0.2328], ["Ga", 0.0, 0.0, 0.2328], ["Ga", 0.1667, 0.3333, 0.2328], ["Ga", 0.3333, 0.6667, 0.2328], ["Ga", 0.3333, 0.1667, 0.2328], ["Ga", 0.5, 0.5, 0.2328], ["Ga", 0.6667, 0.8333, 0.2328], ["Ga", 0.5, 0.0, 0.2328], ["Ga", 0.6667, 0.3333, 0.2328], ["Ga", 0.8333, 0.6667, 0.2328], ["Ga", 0.8333, 0.1667, 0.2328], ["N", 0.1667, 0.6667, 0.2471], ["N", 0.3333, 1.0, 0.2471], ["N", 0.1667, 0.1667, 0.2471], ["N", 0.3333, 0.5, 0.2471], ["N", 0.5, 0.8333, 0.2471], ["N", 0.5, 0.3333, 0.2471], ["N", 0.6667, 0.6667, 0.2471], ["N", 0.8333, 1.0, 0.2471], ["N", 0.6667, 0.1667, 0.2471], ["N", 0.8333, 0.5, 0.2471], ["N", 0.0, 0.8333, 0.2471], ["N", 1.0, 0.3333, 0.2471], ["H", 0.3333, 1.0, 0.27], ["H", 0.1667, 0.1667, 0.27], ["H", 0.3333, 0.5, 0.27], ["H", 0.5, 0.8333, 0.27], ["H", 0.6667, 0.6667, 0.27], ["H", 0.6667, 0.1667, 0.27], ["H", 0.8333, 0.5, 0.27], ["H", 0.0, 0.8333, 0.27], ["H", 1.0, 0.3333, 0.27], ["O", 0.0012, 0.3509, 0.7186], ["Hf", 0.6558, 0.5697, 0.8126], ["Sc", 0.6678, 0.0397, 0.8664], ["O", 0.4474, 0.8062, 0.7255], ["O", 0.112, 0.7286, 0.7936], ["O", 0.2057, 0.8487, 0.8558], ["O", 0.4693, 0.9953, 0.8424], ["O", 0.8172, 0.5916, 0.784], ["O", 0.0292, 0.1774, 0.9112], ["O", 0.1786, 0.1909, 0.7171], ["O", 0.175, 0.866, 0.6715], ["Sc", 0.7955, 0.2088, 0.7432], ["O", 0.44, 0.8121, 0.7864], ["Sc", 0.9916, 0.6901, 0.7533], ["O", 0.3961, 0.0239, 0.7901], ["O", 0.6132, 0.8497, 0.8479], ["O", 0.4343, 0.2149, 0.8459], ["O", 0.0441, 0.4106, 0.8125], ["O", 0.1243, 0.7789, 0.9628], ["Sc", 0.3177, 0.5126, 0.9295], ["Hf", 0.1612, 0.0082, 0.703], ["O", 0.7062, 0.1076, 0.8193], ["O", 0.358, 0.6942, 0.9576], ["O", 0.9912, 0.492, 0.6669], ["Hf", 0.9745, 0.7714, 0.8713], ["Sc", 0.9274, 0.1872, 0.816], ["O", 0.1379, 0.6686, 0.7175], ["Sc", 0.9599, 0.624, 0.939], ["O", 0.9555, 0.4634, 0.9613], ["Sc", 0.943, 0.5285, 0.8102], ["O", 0.2991, 0.6715, 0.8386], ["O", 0.5859, 0.3949, 0.8936], ["O", 0.3648, 0.365, 0.9166], ["Sc", 0.4452, 0.6497, 0.7562], ["O", 0.2349, 0.1441, 0.8863], ["O", 0.8038, 0.6351, 0.6681], ["Hf", 0.3668, 0.3694, 0.7059], ["Sc", 0.5481, 0.8189, 0.9322], ["O", 0.8574, 0.1566, 0.9569], ["O", 0.6101, 0.6982, 0.7896], ["O", 0.8242, 0.1274, 0.6688], ["O", 0.8742, 0.1107, 0.8589], ["O", 0.5604, 0.128, 0.8929], ["O", 0.683, 0.9989, 0.7637], ["Hf", 0.6746, 0.6625, 0.6996], ["O", 0.1815, 0.3384, 0.9571], ["O", 0.5564, 0.3798, 0.7945], ["O", 0.8642, 0.0773, 0.7217], ["O", 0.9394, 0.9065, 0.8999], ["Sc", 0.6559, 0.4084, 0.7533], ["O", 0.0359, 0.0274, 0.959], ["Hf", 0.3237, 0.8357, 0.6958], ["O", 0.9705, 0.2175, 0.7704], ["Sc", 0.9741, 0.3329, 0.9304], ["Sc", 0.2766, 0.823, 0.9344], ["O", 0.6582, 0.8033, 0.6701], ["O", 0.697, 0.9665, 0.9076], ["O", 0.7226, 0.8183, 0.7272], ["Sc", 0.4754, 0.6742, 0.8674], ["O", 0.1369, 0.2463, 0.8364], ["O", 0.9925, 0.5784, 0.8577], ["Hf", 0.5652, 0.1945, 0.8124], ["Sc", 0.5285, 0.1812, 0.6969], ["Sc", 0.4928, 0.9818, 0.7551], ["O", 0.2803, 0.4972, 0.8758], ["O", 0.6517, 0.2286, 0.7709], ["O", 0.3202, 0.01, 0.9173], ["O", 0.1405, 0.5197, 0.9172], ["O", 0.8488, 0.3516, 0.9013], ["O", 0.485, 0.3002, 0.7246], ["O", 0.7997, 0.6366, 0.9598], ["O", 0.025, 0.8913, 0.7365], ["O", 0.4843, 0.9833, 0.6695], ["O", 0.336, 0.9973, 0.7202], ["O", 0.2703, 0.4873, 0.727], ["Hf", 0.207, 0.1827, 0.9324], ["O", 0.0201, 0.9284, 0.8447], ["Hf", 0.6526, 0.898, 0.8035], ["O", 0.4975, 0.5, 0.6725], ["O", 0.8579, 0.9743, 0.799], ["Hf", 0.3591, 0.0416, 0.8717], ["Hf", 0.0392, 0.0883, 0.8671], ["O", 0.6331, 0.3444, 0.955], ["Sc", 0.3995, 0.3493, 0.8715], ["O", 0.6165, 0.0838, 0.7182], ["Hf", 0.0993, 0.4156, 0.7626], ["Hf", 0.3003, 0.8373, 0.8139], ["Sc", 0.6795, 0.9558, 0.7], ["Hf", 0.6277, 0.5271, 0.9307], ["O", 0.3033, 0.6715, 0.6688], ["O", 0.1757, 0.3601, 0.6703], ["O", 0.5432, 0.6484, 0.9098], ["Sc", 0.8805, 0.9641, 0.7539], ["O", 0.3497, 0.1699, 0.9598], ["O", 0.6659, 0.3327, 0.6666], ["O", 0.1052, 0.7371, 0.9058], ["O", 0.4953, 0.9885, 0.9566], ["O", 0.346, 0.1824, 0.6738], ["Sc", 0.0058, 0.1836, 0.6916], ["Hf", 0.7774, 0.4409, 0.8748], ["Hf", 0.1834, 0.6344, 0.8785], ["O", 0.9679, 0.4895, 0.7644], ["O", 0.4815, 0.5182, 0.8419], ["Hf", 0.153, 0.5136, 0.6949], ["O", 0.7475, 0.3684, 0.8323], ["O", 0.5228, 0.5456, 0.7303], ["Sc", 0.2407, 0.4564, 0.8276], ["O", 0.2904, 0.5069, 0.784], ["O", 0.0259, 0.0199, 0.6718], ["O", 0.8269, 0.6072, 0.9046], ["O", 0.7074, 0.8537, 0.9596], ["O", 0.8009, 0.5938, 0.7235], ["Hf", 0.868, 0.9952, 0.9313], ["O", 0.3797, 0.7724, 0.8995], ["Hf", 0.8286, 0.4818, 0.6892], ["O", 0.4964, 0.5272, 0.9614], ["O", 0.794, 0.6333, 0.8473], ["O", 0.7441, 0.3409, 0.7205], ["Hf", 0.5121, 0.1542, 0.9346]]}, "definitions": "The barrier for holes is the channel's valence edge less the insulator's, and that for electrons is the insulator's conduction edge less the channel's. By our own rule, the glass's valence edge passes over one filled level for every 20 anions, which in oxides usually puts it 0.2 to 0.7 eV under the highest, and with nitrogen can put it further. Its conduction edge passes over up to as many empty levels that are spread over fewer than ten atoms.", "run_times": ["r²SCAN and HSE06 on the channel's crystal (4 atoms): 11 s on 16 vCPUs (Intel Xeon).", "melt, quench and vibrations of the glass with PET-MAD, 6 runs (99 atoms): 1,914 to 2,050 s each on 4 vCPUs (AMD EPYC).", "r²SCAN relaxation of the glass in the DFT code, 6 runs (99 atoms): 105 to 473 s each on 16 vCPUs (AMD EPYC, Intel Xeon).", "levels of the glass in the DFT code, once with HSE06 and twice with dielectric-dependent PBE0, 6 runs (99 atoms): 345 to 867 s each on 16 vCPUs (AMD EPYC, Intel Xeon).", "melt and quench of the insulator on the channel with PET-MAD, 10 runs (287 atoms): 755 to 1,766 s each on 16 vCPUs (AMD EPYC, Intel Xeon).", "r²SCAN relaxation of the stack in the DFT code, 10 runs (377 atoms): 460 to 949 s each on 16 vCPUs (AMD EPYC, Intel Xeon)."]}